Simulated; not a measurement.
{"material": "amorphous B₀.₇Si₀.₃O₁N₀.₄₃ on Si", "family": "amorphous insulators on silicon, germanium and other cubic channels", "design": {"channel": "Si", "host": "B", "guest": "Si", "share": 0.3, "nitrogen": 0.3}, "what": "one periodic stack of amorphous B₀.₇Si₀.₃O₁N₀.₄₃ and Si(001), with two interfaces", "formula": "B42N30O70Si106", "method": "A stack is periodic, with two abrupt interfaces on Si(001), and has no native oxide, interlayer, hydrogen or fixed charge. The insulator has just enough extra anions to take the electrons of the faces' cut bonds. The insulator was melted and quenched between the faces by the learned potential PET-MAD, with every mass set to 25 u, under restraints that keep the channel whole, its back bonds free of anions, the anions apart and the film unpolarised. Then r²SCAN relaxed it for up to about eight steps at one k-point, with the channel's inner planes held, and lined up the two sides by the potentials at their atoms. The insulator's edges are medians over 6 cells of the glass alone, which PET-MAD quenched and r²SCAN relaxed. They are from PBE0 with 1/ε∞ of exact exchange, in one snapshot of PET-MAD's zero-point and 300 K vibrations. The channel's edges are HSE06's at r²SCAN's lattice, with the valence edge raised as spin–orbit coupling raises r²SCAN's. The code is our DFT code, but for the channel's lattice and spin–orbit shift and the glass's ε∞, which are VASP's.", "check_against_measurements": {"summary": "This method failed its check, against internal photoemission from one group on 12 channels and photoemission from seven groups on silicon. Between channels, a change in the insulator's conduction edge over the channel's valence edge was 0.68 eV off (root mean square), where 0.5 was allowed and predicting no change gives 0.70. A change of insulator was 0.69 eV off for electrons, against 0.64, and 0.87 for holes, against 0.92. Without silica, both were about twice as far off as predicting no change. Against internal photoemission, the conduction edges of insulators other than silica lay 0.5 eV too low on silicon, on average, and 0.5 eV too high on germanium. Barriers for holes were 0.7 eV too high on average, and Al₂O₃'s and HfO₂'s on silicon 0.9 to 2.3 eV too high. Nine of the alloy channels weren't compared, SiGe among them. The channel's gap, which the barrier for electrons subtracts, is unchecked, as are the density, the permittivity and the bonds.", "properties": {}}, "caveats": ["The potential feels no long-range field, and it sets where the ions near the interface end up, and so the interface's dipole. Melting eight pairs again in r²SCAN moved their mean barriers by up to 0.7 eV, and the standard errors leave that out.", "A stack has a gap if r²SCAN gives it over 0.3 eV at its one k-point. The others are averaged in, and the mean is unsound if they are the majority.", "By our own rule, a cell is partly crystallised if its cations' strongest Bragg peak is over half a perfect crystal's. Glassy ones have 0.15 to 0.4 of it, and some lie between.", "The hybrid's gaps of these glasses can miss those of real films by about 2 eV either way. Silica's is 9.9 eV against a measured 8.9 (Afanas'ev and Stesmans, 2000)."], "this_stack": {"electron_barrier_ev": 3.803, "hole_barrier_ev": 2.945, "r2scan_gap_at_one_k_point_ev": 1.073}, "mean_of_all_stacks": {"electron_barrier_ev": 3.268, "hole_barrier_ev": 3.485, "percent_with_a_gap": 50.0}, "partly_crystallised": false, "strongest_bragg_peak_of_the_cations": 0.153, "mean_atom_of_the_channel_faces": {"bonds_to_insulator_anions": 2.062, "bonds_to_insulator_cations": 0.188, "bonds_along_the_face": 0.0, "share_with_under_four_bonds": 0.0}, "largest_force_left_ev_angstrom": 0.048, "quench_ps": 13.8, "structure_from_learned_potential": {"lattice_angstrom": [[10.88, 0.0, 0.0], [0.0, 10.88, 0.0], [0.0, 0.0, 35.146]], "sites_fractional": [["Si", 0.0021, 0.0196, 0.3879], ["Si", 0.2618, 0.2749, 0.3789], ["Si", 0.0196, 0.498, 0.3936], ["Si", 0.2243, 0.7188, 0.3869], ["Si", 0.5279, 0.0217, 0.3848], ["Si", 0.7143, 0.2422, 0.3817], ["Si", 0.4831, 0.4709, 0.381], ["Si", 0.7399, 0.7657, 0.3847], ["Si", 0.1168, 0.3819, 0.3445], ["Si", 0.3713, 0.1181, 0.349], ["Si", 0.1297, 0.8825, 0.3514], ["Si", 0.3726, 0.6239, 0.3478], ["Si", 0.6206, 0.3761, 0.341], ["Si", 0.8671, 0.1284, 0.3484], ["Si", 0.6249, 0.883, 0.3432], ["Si", 0.8825, 0.6278, 0.355], ["Si", 0.9956, 0.2483, 0.3092], ["Si", 0.251, 0.9961, 0.3096], ["Si", 0.0024, 0.7521, 0.3126], ["Si", 0.2495, 0.5025, 0.308], ["Si", 0.4931, 0.2441, 0.3079], ["Si", 0.7533, 0.0042, 0.3074], ["Si", 0.4969, 0.7498, 0.3091], ["Si", 0.7579, 0.5078, 0.3108], ["Si", 0.125, 0.125, 0.2709], ["Si", 0.375, 0.375, 0.2709], ["Si", 0.125, 0.625, 0.2709], ["Si", 0.375, 0.875, 0.2709], ["Si", 0.625, 0.125, 0.2709], ["Si", 0.875, 0.375, 0.2709], ["Si", 0.625, 0.625, 0.2709], ["Si", 0.875, 0.875, 0.2709], ["Si", 0.0, 0.0, 0.2322], ["Si", 0.25, 0.25, 0.2322], ["Si", 0.0, 0.5, 0.2322], ["Si", 0.25, 0.75, 0.2322], ["Si", 0.5, 0.0, 0.2322], ["Si", 0.75, 0.25, 0.2322], ["Si", 0.5, 0.5, 0.2322], ["Si", 0.75, 0.75, 0.2322], ["Si", 0.125, 0.375, 0.1935], ["Si", 0.375, 0.125, 0.1935], ["Si", 0.125, 0.875, 0.1935], ["Si", 0.375, 0.625, 0.1935], ["Si", 0.625, 0.375, 0.1935], ["Si", 0.875, 0.125, 0.1935], ["Si", 0.625, 0.875, 0.1935], ["Si", 0.875, 0.625, 0.1935], ["Si", 0.0, 0.25, 0.1548], ["Si", 0.25, 0.0, 0.1548], ["Si", 0.0, 0.75, 0.1548], ["Si", 0.25, 0.5, 0.1548], ["Si", 0.5, 0.25, 0.1548], ["Si", 0.75, 0.0, 0.1548], ["Si", 0.5, 0.75, 0.1548], ["Si", 0.75, 0.5, 0.1548], ["Si", 0.125, 0.125, 0.1161], ["Si", 0.375, 0.375, 0.1161], ["Si", 0.125, 0.625, 0.1161], ["Si", 0.375, 0.875, 0.1161], ["Si", 0.625, 0.125, 0.1161], ["Si", 0.875, 0.375, 0.1161], ["Si", 0.625, 0.625, 0.1161], ["Si", 0.875, 0.875, 0.1161], ["Si", 0.9914, 0.0048, 0.0773], ["Si", 0.2504, 0.2516, 0.0764], ["Si", 0.9982, 0.4989, 0.0752], ["Si", 0.2538, 0.7495, 0.0802], ["Si", 0.4978, 0.9993, 0.0764], ["Si", 0.7508, 0.2499, 0.0754], ["Si", 0.5033, 0.4937, 0.0767], ["Si", 0.7556, 0.7501, 0.0757], ["Si", 0.119, 0.3671, 0.0359], ["Si", 0.3732, 0.1258, 0.0368], ["Si", 0.1269, 0.8742, 0.0448], ["Si", 0.3819, 0.6315, 0.0421], ["Si", 0.6226, 0.3712, 0.0339], ["Si", 0.8813, 0.1351, 0.0356], ["Si", 0.6287, 0.8772, 0.0381], ["Si", 0.8807, 0.6276, 0.0335], ["Si", 0.0704, 0.2276, 0.9826], ["Si", 0.2356, 0.9979, 0.0036], ["Si", 0.0351, 0.7488, 0.9994], ["Si", 0.2375, 0.5253, 0.0071], ["Si", 0.5087, 0.2245, 0.9932], ["Si", 0.7258, 0.0299, 0.0008], ["Si", 0.534, 0.7212, 0.0023], ["Si", 0.7413, 0.5106, 0.9963], ["B", 0.8443, 0.5496, 0.8442], ["B", 0.7859, 0.3974, 0.7136], ["B", 0.6222, 0.7275, 0.4947], ["O", 0.3845, 0.3073, 0.4796], ["B", 0.9031, 0.0538, 0.8386], ["N", 0.9738, 0.3964, 0.4325], ["N", 0.9978, 0.5314, 0.6498], ["O", 0.5264, 0.7863, 0.8376], ["O", 0.3008, 0.3964, 0.9019], ["B", 0.5945, 0.5083, 0.6913], ["O", 0.154, 0.8883, 0.6507], ["O", 0.7638, 0.1237, 0.9132], ["Si", 0.3868, 0.4421, 0.5016], ["O", 0.3231, 0.452, 0.5421], ["B", 0.1619, 0.642, 0.9399], ["O", 0.949, 0.2675, 0.958], ["N", 0.57, 0.7044, 0.4581], ["O", 0.1861, 0.8724, 0.7229], ["B", 0.7037, 0.6702, 0.8806], ["B", 0.0214, 0.3784, 0.7158], ["N", 0.1159, 0.0706, 0.9779], ["Si", 0.8281, 0.3699, 0.4529], ["B", 0.7865, 0.5471, 0.5833], ["O", 0.8716, 0.9383, 0.8495], ["O", 0.3778, 0.8982, 0.9035], ["B", 0.1018, 0.7728, 0.6523], ["O", 0.9305, 0.5734, 0.872], ["O", 0.6394, 0.655, 0.3945], ["Si", 0.1094, 0.1891, 0.6912], ["B", 0.5967, 0.2977, 0.6744], ["N", 0.6692, 0.3938, 0.6926], ["O", 0.3063, 0.8988, 0.9746], ["B", 0.8297, 0.0377, 0.9323], ["O", 0.6294, 0.289, 0.4998], ["O", 0.3393, 0.1085, 0.9077], ["O", 0.3451, 0.531, 0.7376], ["Si", 0.3564, 0.4173, 0.5862], ["O", 0.1403, 0.6332, 0.9816], ["Si", 0.8723, 0.8896, 0.4513], ["B", 0.4232, 0.2, 0.9121], ["N", 0.2273, 0.1046, 0.5297], ["B", 0.3354, 0.0536, 0.5341], ["B", 0.7621, 0.8893, 0.8613], ["O", 0.446, 0.5201, 0.6037], ["O", 0.0855, 0.2347, 0.4877], ["B", 0.5633, 0.5281, 0.6194], ["O", 0.8823, 0.2942, 0.7839], ["B", 0.6865, 0.2283, 0.5298], ["O", 0.5555, 0.5633, 0.7233], ["N", 0.6058, 0.8676, 0.4981], ["Si", 0.7108, 0.343, 0.6044], ["O", 0.98, 0.0789, 0.8078], ["O", 0.9664, 0.9045, 0.4154], ["Si", 0.9634, 0.2279, 0.8167], ["B", 0.2037, 0.3384, 0.6389], ["O", 0.1892, 0.6773, 0.7521], ["Si", 0.9473, 0.3749, 0.6492], ["O", 0.7617, 0.7818, 0.8812], ["B", 0.9642, 0.6279, 0.6239], ["N", 0.1144, 0.6949, 0.6859], ["Si", 0.0682, 0.9709, 0.9428], ["B", 0.5488, 0.9154, 0.8367], ["N", 0.7457, 0.4719, 0.4808], ["O", 0.6253, 0.6329, 0.9084], ["O", 0.1329, 0.6742, 0.488], ["O", 0.0351, 0.8325, 0.96], ["B", 0.0507, 0.5576, 0.8805], ["O", 0.4273, 0.1301, 0.6314], ["N", 0.4925, 0.7494, 0.955], ["O", 0.1818, 0.2892, 0.9566], ["O", 0.7497, 0.1237, 0.5192], ["O", 0.0228, 0.1353, 0.4177], ["N", 0.9011, 0.3609, 0.6974], ["O", 0.4292, 0.2851, 0.5844], ["Si", 0.3092, 0.3544, 0.9463], ["B", 0.0628, 0.5718, 0.6833], ["O", 0.5304, 0.4833, 0.503], ["Si", 0.2143, 0.626, 0.4507], ["Si", 0.1821, 0.4203, 0.8243], ["O", 0.6218, 0.1329, 0.3968], ["O", 0.8627, 0.6255, 0.6012], ["B", 0.2399, 0.5631, 0.7574], ["O", 0.3222, 0.4778, 0.9714], ["B", 0.843, 0.4136, 0.7819], ["O", 0.616, 0.1223, 0.9852], ["N", 0.1296, 0.6025, 0.4093], ["O", 0.0879, 0.2778, 0.7282], ["O", 0.6575, 0.9522, 0.8528], ["O", 0.0326, 0.7346, 0.6223], ["O", 0.1908, 0.4853, 0.7838], ["B", 0.5265, 0.9333, 0.5187], ["N", 0.5934, 0.2831, 0.6336], ["Si", 0.5977, 0.8578, 0.4478], ["N", 0.5013, 0.2283, 0.6967], ["N", 0.4704, 0.6566, 0.7793], ["N", 0.6386, 0.6188, 0.9796], ["N", 0.2033, 0.2763, 0.4254], ["O", 0.6788, 0.2633, 0.5656], ["B", 0.3602, 0.3445, 0.8713], ["N", 0.8559, 0.3377, 0.6145], ["N", 0.0892, 0.2903, 0.6528], ["N", 0.4375, 0.2599, 0.9498], ["O", 0.3119, 0.3167, 0.6591], ["B", 0.496, 0.72, 0.8082], ["N", 0.4738, 0.9957, 0.8169], ["O", 0.9486, 0.0206, 0.9211], ["O", 0.5295, 0.5079, 0.4249], ["O", 0.8107, 0.4407, 0.961], ["O", 0.7823, 0.9697, 0.9615], ["B", 0.5897, 0.6644, 0.944], ["O", 0.5018, 0.9449, 0.4253], ["Si", 0.0583, 0.2599, 0.4404], ["O", 0.7857, 0.4512, 0.7498], ["O", 0.8224, 0.517, 0.5453], ["N", 0.8736, 0.1754, 0.8544], ["B", 0.4996, 0.211, 0.7351], ["O", 0.1721, 0.9662, 0.9094], ["O", 0.7276, 0.5891, 0.8513], ["B", 0.1574, 0.1728, 0.5087], ["B", 0.0276, 0.7302, 0.4858], ["B", 0.7615, 0.5548, 0.5144], ["B", 0.5844, 0.6183, 0.4275], ["Si", 0.3195, 0.3658, 0.4413], ["B", 0.295, 0.9929, 0.9059], ["B", 0.8648, 0.3459, 0.942], ["O", 0.0804, 0.5821, 0.9185], ["Si", 0.1613, 0.9713, 0.6892], ["B", 0.1653, 0.7471, 0.721], ["N", 0.7397, 0.8567, 0.4267], ["N", 0.2976, 0.5049, 0.4653], ["B", 0.4802, 0.0908, 0.7955], ["O", 0.0789, 0.4909, 0.7135], ["N", 0.9228, 0.7806, 0.4807], ["O", 0.7405, 0.335, 0.4173], ["N", 0.4888, 0.1819, 0.7701], ["O", 0.2208, 0.4045, 0.6058], ["O", 0.3184, 0.3679, 0.8357], ["B", 0.457, 0.5837, 0.7467], ["O", 0.0874, 0.3049, 0.8241], ["N", 0.2506, 0.1045, 0.6894], ["O", 0.5652, 0.5607, 0.657], ["N", 0.6692, 0.4975, 0.596], ["O", 0.4537, 0.2618, 0.8789], ["Si", 0.3603, 0.8107, 0.9405], ["O", 0.2587, 0.7069, 0.9281], ["O", 0.1368, 0.5201, 0.8556], ["O", 0.862, 0.2369, 0.4723], ["O", 0.86, 0.0213, 0.4718], ["Si", 0.3692, 0.183, 0.6712], ["B", 0.63, 0.4126, 0.4942], ["B", 0.8216, 0.1269, 0.4878], ["N", 0.4416, 0.9982, 0.5352], ["B", 0.8243, 0.209, 0.89], ["O", 0.8344, 0.3266, 0.9044], ["O", 0.8732, 0.4908, 0.8114], ["N", 0.3813, 0.3639, 0.3966], ["B", 0.4861, 0.2295, 0.6151], ["O", 0.0358, 0.057, 0.6926], ["O", 0.6953, 0.6638, 0.5176], ["O", 0.2849, 0.7442, 0.4305]]}, "structure_after_r2scan": {"lattice_angstrom": [[10.88, 0.0, 0.0], [0.0, 10.88, 0.0], [0.0, 0.0, 35.146]], "sites_fractional": [["Si", 0.0034, 0.0157, 0.3889], ["Si", 0.2631, 0.2711, 0.3795], ["Si", 0.0209, 0.4928, 0.3952], ["Si", 0.225, 0.7163, 0.3886], ["Si", 0.53, 0.0168, 0.3857], ["Si", 0.7148, 0.2374, 0.3835], ["Si", 0.4835, 0.4697, 0.382], ["Si", 0.7391, 0.7605, 0.3849], ["Si", 0.1174, 0.3782, 0.3454], ["Si", 0.3729, 0.1148, 0.3499], ["Si", 0.1318, 0.8809, 0.3523], ["Si", 0.3725, 0.6227, 0.3488], ["Si", 0.6227, 0.3743, 0.3426], ["Si", 0.8678, 0.1254, 0.3497], ["Si", 0.626, 0.88, 0.3433], ["Si", 0.8838, 0.624, 0.3559], ["Si", 0.9948, 0.2466, 0.3095], ["Si", 0.2514, 0.9954, 0.3096], ["Si", 0.0024, 0.7511, 0.3129], ["Si", 0.2489, 0.5014, 0.3084], ["Si", 0.4941, 0.244, 0.3085], ["Si", 0.753, 0.004, 0.3076], ["Si", 0.496, 0.7485, 0.3092], ["Si", 0.7573, 0.5066, 0.3109], ["Si", 0.125, 0.125, 0.2709], ["Si", 0.375, 0.375, 0.2709], ["Si", 0.125, 0.625, 0.2709], ["Si", 0.375, 0.875, 0.2709], ["Si", 0.625, 0.125, 0.2709], ["Si", 0.875, 0.375, 0.2709], ["Si", 0.625, 0.625, 0.2709], ["Si", 0.875, 0.875, 0.2709], ["Si", 0.0, 0.0, 0.2322], ["Si", 0.25, 0.25, 0.2322], ["Si", 0.0, 0.5, 0.2322], ["Si", 0.25, 0.75, 0.2322], ["Si", 0.5, 0.0, 0.2322], ["Si", 0.75, 0.25, 0.2322], ["Si", 0.5, 0.5, 0.2322], ["Si", 0.75, 0.75, 0.2322], ["Si", 0.125, 0.375, 0.1935], ["Si", 0.375, 0.125, 0.1935], ["Si", 0.125, 0.875, 0.1935], ["Si", 0.375, 0.625, 0.1935], ["Si", 0.625, 0.375, 0.1935], ["Si", 0.875, 0.125, 0.1935], ["Si", 0.625, 0.875, 0.1935], ["Si", 0.875, 0.625, 0.1935], ["Si", 0.0, 0.25, 0.1548], ["Si", 0.25, 0.0, 0.1548], ["Si", 0.0, 0.75, 0.1548], ["Si", 0.25, 0.5, 0.1548], ["Si", 0.5, 0.25, 0.1548], ["Si", 0.75, 0.0, 0.1548], ["Si", 0.5, 0.75, 0.1548], ["Si", 0.75, 0.5, 0.1548], ["Si", 0.125, 0.125, 0.1161], ["Si", 0.375, 0.375, 0.1161], ["Si", 0.125, 0.625, 0.1161], ["Si", 0.375, 0.875, 0.1161], ["Si", 0.625, 0.125, 0.1161], ["Si", 0.875, 0.375, 0.1161], ["Si", 0.625, 0.625, 0.1161], ["Si", 0.875, 0.875, 0.1161], ["Si", 0.9917, 0.0045, 0.0777], ["Si", 0.2495, 0.2526, 0.0769], ["Si", 0.9981, 0.5003, 0.0763], ["Si", 0.2548, 0.7483, 0.081], ["Si", 0.4975, 0.9994, 0.077], ["Si", 0.7524, 0.249, 0.0754], ["Si", 0.5036, 0.4939, 0.0773], ["Si", 0.7546, 0.7508, 0.0765], ["Si", 0.1176, 0.3699, 0.0377], ["Si", 0.3727, 0.1264, 0.0376], ["Si", 0.129, 0.8741, 0.0463], ["Si", 0.383, 0.6323, 0.0428], ["Si", 0.6238, 0.3723, 0.0351], ["Si", 0.8856, 0.135, 0.0348], ["Si", 0.6281, 0.8771, 0.0387], ["Si", 0.8809, 0.6299, 0.035], ["Si", 0.0629, 0.2229, 0.9874], ["Si", 0.2369, 0.9957, 0.0048], ["Si", 0.0367, 0.7494, 0.0013], ["Si", 0.2378, 0.5248, 0.0092], ["Si", 0.5115, 0.2255, 0.9956], ["Si", 0.7272, 0.0284, 0.0021], ["Si", 0.5345, 0.7206, 0.0036], ["Si", 0.7435, 0.5112, 0.9983], ["B", 0.8445, 0.5753, 0.844], ["B", 0.7828, 0.3968, 0.7161], ["B", 0.6265, 0.7259, 0.4961], ["O", 0.3898, 0.3034, 0.4794], ["B", 0.9028, 0.0643, 0.8381], ["N", 0.9755, 0.3919, 0.4344], ["N", 0.99, 0.5323, 0.6538], ["O", 0.5158, 0.8027, 0.8364], ["O", 0.2873, 0.3848, 0.9056], ["B", 0.5908, 0.5027, 0.6936], ["O", 0.1369, 0.8925, 0.6554], ["O", 0.7615, 0.1181, 0.9131], ["Si", 0.3887, 0.4362, 0.5026], ["O", 0.3252, 0.4393, 0.5433], ["B", 0.1607, 0.6434, 0.9421], ["O", 0.9539, 0.2665, 0.9578], ["N", 0.5732, 0.7011, 0.4598], ["O", 0.1748, 0.8765, 0.7275], ["B", 0.7027, 0.6954, 0.8814], ["B", 0.0168, 0.3804, 0.7199], ["N", 0.1129, 0.0651, 0.9809], ["Si", 0.8304, 0.3644, 0.455], ["B", 0.7809, 0.5404, 0.5856], ["O", 0.8673, 0.9492, 0.8481], ["O", 0.3762, 0.8947, 0.9046], ["B", 0.0838, 0.7775, 0.6575], ["O", 0.9295, 0.5926, 0.8728], ["O", 0.6368, 0.6531, 0.3957], ["Si", 0.1073, 0.1936, 0.6953], ["B", 0.5954, 0.2902, 0.6769], ["N", 0.6651, 0.3876, 0.696], ["O", 0.3106, 0.8969, 0.9766], ["B", 0.8277, 0.0332, 0.9327], ["O", 0.6307, 0.2881, 0.5044], ["O", 0.3448, 0.1041, 0.9133], ["O", 0.3404, 0.5348, 0.7393], ["Si", 0.3563, 0.4051, 0.5874], ["O", 0.1394, 0.6326, 0.9843], ["Si", 0.8736, 0.8847, 0.4515], ["B", 0.4238, 0.1998, 0.9153], ["N", 0.2517, 0.1143, 0.5295], ["B", 0.3637, 0.0709, 0.5341], ["B", 0.7526, 0.9087, 0.8578], ["O", 0.4423, 0.5087, 0.6061], ["O", 0.0917, 0.2275, 0.4887], ["B", 0.5604, 0.517, 0.6212], ["O", 0.8826, 0.3126, 0.7873], ["B", 0.6876, 0.2194, 0.5323], ["O", 0.5517, 0.5607, 0.725], ["N", 0.6141, 0.8664, 0.4986], ["Si", 0.7099, 0.3328, 0.6066], ["O", 0.9809, 0.0941, 0.8082], ["O", 0.9714, 0.8993, 0.4166], ["Si", 0.9626, 0.2414, 0.8192], ["B", 0.2027, 0.3344, 0.6411], ["O", 0.1856, 0.681, 0.7554], ["Si", 0.9447, 0.3737, 0.6528], ["O", 0.7396, 0.8147, 0.8835], ["B", 0.9517, 0.6278, 0.6281], ["N", 0.0989, 0.6999, 0.6908], ["Si", 0.0672, 0.9701, 0.9444], ["B", 0.5362, 0.9316, 0.8342], ["N", 0.7482, 0.4675, 0.4829], ["O", 0.6411, 0.6406, 0.9106], ["O", 0.1316, 0.6673, 0.4888], ["O", 0.0359, 0.8298, 0.9614], ["B", 0.0483, 0.5705, 0.8822], ["O", 0.4243, 0.1227, 0.6348], ["N", 0.4958, 0.7494, 0.9562], ["O", 0.186, 0.2805, 0.9646], ["O", 0.746, 0.1146, 0.5191], ["O", 0.0237, 0.1302, 0.4192], ["N", 0.8985, 0.3566, 0.7011], ["O", 0.4308, 0.2743, 0.5867], ["Si", 0.3061, 0.349, 0.95], ["B", 0.052, 0.5751, 0.6877], ["O", 0.531, 0.4808, 0.5045], ["Si", 0.2152, 0.6206, 0.4519], ["Si", 0.1819, 0.4303, 0.8277], ["O", 0.6221, 0.1284, 0.3988], ["O", 0.8529, 0.6205, 0.6045], ["B", 0.2374, 0.5674, 0.7598], ["O", 0.3193, 0.4769, 0.9732], ["B", 0.8424, 0.4316, 0.7834], ["O", 0.619, 0.1237, 0.9875], ["N", 0.1313, 0.598, 0.4106], ["O", 0.0889, 0.2832, 0.7322], ["O", 0.6542, 0.9681, 0.8428], ["O", 0.0123, 0.7394, 0.628], ["O", 0.1904, 0.4902, 0.7868], ["B", 0.5486, 0.9458, 0.5197], ["N", 0.5931, 0.2733, 0.6363], ["Si", 0.6013, 0.8539, 0.4487], ["N", 0.4984, 0.2232, 0.6995], ["N", 0.4675, 0.6574, 0.7809], ["N", 0.6407, 0.6191, 0.9816], ["N", 0.2046, 0.273, 0.4261], ["O", 0.6854, 0.2449, 0.569], ["B", 0.3533, 0.343, 0.8747], ["N", 0.8535, 0.3313, 0.6189], ["N", 0.0882, 0.2925, 0.6566], ["N", 0.4402, 0.2629, 0.9526], ["O", 0.3107, 0.313, 0.6613], ["B", 0.4893, 0.7299, 0.808], ["N", 0.4473, 0.0138, 0.8222], ["O", 0.9475, 0.0175, 0.9225], ["O", 0.528, 0.5056, 0.4262], ["O", 0.8183, 0.4394, 0.9649], ["O", 0.7805, 0.9678, 0.9627], ["B", 0.5964, 0.6676, 0.9455], ["O", 0.5038, 0.9399, 0.4262], ["Si", 0.0606, 0.2546, 0.4418], ["O", 0.7845, 0.4624, 0.7507], ["O", 0.8198, 0.5113, 0.5479], ["N", 0.8737, 0.1831, 0.8561], ["B", 0.49, 0.2153, 0.7383], ["O", 0.1727, 0.9678, 0.9116], ["O", 0.7313, 0.6245, 0.8501], ["B", 0.1739, 0.1729, 0.5085], ["B", 0.0268, 0.7245, 0.4859], ["B", 0.763, 0.5513, 0.5164], ["B", 0.5838, 0.6157, 0.4292], ["Si", 0.3215, 0.3622, 0.4418], ["B", 0.2963, 0.9915, 0.908], ["B", 0.8652, 0.3439, 0.9442], ["O", 0.0753, 0.5893, 0.9208], ["Si", 0.1511, 0.9752, 0.6938], ["B", 0.1552, 0.751, 0.725], ["N", 0.7422, 0.8513, 0.4267], ["N", 0.298, 0.4996, 0.4668], ["B", 0.4591, 0.107, 0.7996], ["O", 0.0686, 0.4955, 0.7182], ["N", 0.9225, 0.7766, 0.4815], ["O", 0.7405, 0.3254, 0.4203], ["N", 0.4701, 0.1971, 0.7738], ["O", 0.2202, 0.3939, 0.6069], ["O", 0.3172, 0.3777, 0.8396], ["B", 0.4537, 0.5848, 0.7482], ["O", 0.0857, 0.3162, 0.8292], ["N", 0.2452, 0.1049, 0.6929], ["O", 0.5631, 0.5515, 0.6586], ["N", 0.6652, 0.486, 0.5973], ["O", 0.4476, 0.2616, 0.8817], ["Si", 0.3625, 0.8091, 0.942], ["O", 0.2606, 0.7041, 0.9313], ["O", 0.137, 0.5324, 0.8584], ["O", 0.8661, 0.2324, 0.4752], ["O", 0.8594, 0.0166, 0.4717], ["Si", 0.3663, 0.1792, 0.6739], ["B", 0.6318, 0.41, 0.4966], ["B", 0.8217, 0.1206, 0.4886], ["N", 0.4737, 0.0212, 0.5367], ["B", 0.8202, 0.2093, 0.8916], ["O", 0.8237, 0.3249, 0.9079], ["O", 0.8712, 0.5128, 0.8119], ["N", 0.3817, 0.3619, 0.397], ["B", 0.4862, 0.2193, 0.6178], ["O", 0.0291, 0.0647, 0.6983], ["O", 0.6976, 0.6608, 0.5196], ["O", 0.2859, 0.7397, 0.4324]]}, "definitions": "The barrier for holes is the channel's valence edge less the insulator's, and that for electrons is the insulator's conduction edge less the channel's. By our own rule, the glass's valence edge passes over one filled level for every 20 anions, which in oxides usually puts it 0.2 to 0.7 eV under the highest, and with nitrogen can put it further. Its conduction edge passes over up to as many empty levels that are spread over fewer than ten atoms.", "run_times": ["r²SCAN and HSE06 on the channel's crystal in our DFT code (8 atoms): 26 s on 16 vCPUs (Intel Xeon).", "melt, quench and vibrations of the glass with PET-MAD, 6 runs (129 atoms): 1,791 to 3,150 s each on 4 vCPUs (AMD EPYC, Intel Xeon).", "r²SCAN relaxation of the glass in our DFT code, 6 runs (129 atoms): 196 to 467 s each on 16 vCPUs (AMD EPYC, Intel Xeon).", "levels of the glass in our DFT code, once with HSE06 and twice with dielectric-dependent PBE0, 6 runs (129 atoms): 219 to 425 s each on 16 vCPUs (AMD EPYC, Intel Xeon).", "melt and quench of the insulator on the channel with PET-MAD, 10 runs (248 atoms): 648 to 3,205 s each on 16 vCPUs (AMD EPYC, Intel Xeon).", "r²SCAN relaxation of the stack in our DFT code, 10 runs (248 atoms): 106 to 314 s each on 16 vCPUs (AMD EPYC, Intel Xeon)."]}